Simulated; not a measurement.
{"series": "Core levels after adsorption of AlMe3 on hydroxylated SiO₂", "what_changes": "its form and face", "about": "These values are gathered from the members' own records, and the series may have further members that aren't given here. A pair of members is compared in the methods that have both. The methods disagree on it if two put it in opposite orders, each by more than any stated margin, and it's otherwise too close to tell if one is within that margin. Signs are counted likewise. A percentage is null where the mean size is within the margin. Agreement between methods doesn't show that they're right.", "quantities": [{"quantity": "Al 2p3/2 binding energy from the clean face's vacuum level, in eV", "methods_and_checks": ["Plane-wave PAW DFT in VASP 6.6.1, as the difference of total energies with and without a core hole, corrected on a surface for the hole's periodic images. Each functional takes the same structure, which r²SCAN+rVV10 in our DFT code relaxed, mostly from a learned potential's proposal. Each element's binding energies are tied to one measured line, so the functionals' agreement on their size shows little, and it's their changes between members that test them. The runs have a frozen core, and on our test molecules r²SCAN's 2p shifts of Al, Si, P and S were on average 6 to 7% larger than all-electron PySCF's, by up to 0.6 eV, and some metals' were off by as large a share or more. A small shift whose initial- and final-state parts nearly cancel can be off by a larger one. A member with unlike atoms of an element gives the sort that its note names. Unless the quantity names an element, that atom can be of another element from one member to the next, as the one that binds comes first. Outside metals each face has its own zero, its vacuum level, so a change of binding energy between faces includes that of their potentials, and spectra wouldn't show it as it stands. Members can differ in their site and coverage, and their own records have the known errors."], "members": [{"member": "α-quartz SiO₂(0001) with 9.7 geminal silanols per nm²", "note": "2p3/2 of Al in AlMe3, bonded to 3 C, and to O of the surface; its sort is unchecked against measurements", "r²SCAN": 77.9, "HSE06": 77.84, "PBEsol": 77.81}, {"member": "α-quartz SiO₂(10-10) with 7.6 vicinal silanols per nm²", "note": "2p3/2 of Al in AlMe3, bonded to 3 C, and to O of the surface; its sort is unchecked against measurements", "r²SCAN": 77.99, "HSE06": 77.93, "PBEsol": 77.9}, {"member": "α-cristobalite SiO₂(101) with 4.9 single silanols per nm²", "note": "2p3/2 of Al in AlMe3, bonded to 3 C, and to O of the surface; its sort is unchecked against measurements", "r²SCAN": 78.02, "HSE06": 77.95, "PBEsol": 77.95}, {"member": "amorphous SiO₂ with 4.1 OH per nm²", "note": "2p3/2 of Al in AlMe3, bonded to 3 C, and to O of the surface; its sort is unchecked against measurements", "r²SCAN": 77.7, "HSE06": 77.64, "PBEsol": 77.61}], "agreement": {"margin": 0.1, "all methods": {"on_each_member's_sign": {"agree": 4, "disagree": 0}, "on_each_pair's_order": {"agree": 4, "disagree": 0, "too_close_to_tell": 2}}, "HSE06 against r²SCAN": {"on_each_member's_sign": {"agree": 4, "disagree": 0}, "on_each_pair's_order": {"agree": 4, "disagree": 0, "too_close_to_tell": 2}, "mean_difference": -0.0625, "mean_absolute_difference_as_percent_of_the_mean_size": 0.1, "mean_absolute_difference_in_changes_between_members_as_percent_of_their_mean_size": 2.9}, "PBEsol against r²SCAN": {"on_each_member's_sign": {"agree": 4, "disagree": 0}, "on_each_pair's_order": {"agree": 4, "disagree": 0, "too_close_to_tell": 2}, "mean_difference": -0.085, "mean_absolute_difference_as_percent_of_the_mean_size": 0.1, "mean_absolute_difference_in_changes_between_members_as_percent_of_their_mean_size": 5.7}}}, {"quantity": "shift from free AlMe3's Al bonded to 3 C, in eV", "methods_and_checks": ["Plane-wave PAW DFT in VASP 6.6.1, as the difference of total energies with and without a core hole, corrected on a surface for the hole's periodic images. Each functional takes the same structure, which r²SCAN+rVV10 in our DFT code relaxed, mostly from a learned potential's proposal. Each element's binding energies are tied to one measured line, so the functionals' agreement on their size shows little, and it's their changes between members that test them. The runs have a frozen core, and on our test molecules r²SCAN's 2p shifts of Al, Si, P and S were on average 6 to 7% larger than all-electron PySCF's, by up to 0.6 eV, and some metals' were off by as large a share or more. A small shift whose initial- and final-state parts nearly cancel can be off by a larger one. A member with unlike atoms of an element gives the sort that its note names. Unless the quantity names an element, that atom can be of another element from one member to the next, as the one that binds comes first. Outside metals each face has its own zero, its vacuum level, so a change of binding energy between faces includes that of their potentials, and spectra wouldn't show it as it stands. Members can differ in their site and coverage, and their own records have the known errors."], "members": [{"member": "α-quartz SiO₂(0001) with 9.7 geminal silanols per nm²", "note": "2p3/2 of Al in AlMe3, bonded to 3 C, and to O of the surface; counted from free AlMe3's Al bonded to 3 C; its sort is unchecked against measurements", "r²SCAN": -1.44, "HSE06": -1.46, "PBEsol": -1.51}, {"member": "α-quartz SiO₂(10-10) with 7.6 vicinal silanols per nm²", "note": "2p3/2 of Al in AlMe3, bonded to 3 C, and to O of the surface; counted from free AlMe3's Al bonded to 3 C; its sort is unchecked against measurements", "r²SCAN": -1.35, "HSE06": -1.37, "PBEsol": -1.42}, {"member": "α-cristobalite SiO₂(101) with 4.9 single silanols per nm²", "note": "2p3/2 of Al in AlMe3, bonded to 3 C, and to O of the surface; counted from free AlMe3's Al bonded to 3 C; its sort is unchecked against measurements", "r²SCAN": -1.32, "HSE06": -1.35, "PBEsol": -1.37}, {"member": "amorphous SiO₂ with 4.1 OH per nm²", "note": "2p3/2 of Al in AlMe3, bonded to 3 C, and to O of the surface; counted from free AlMe3's Al bonded to 3 C; its sort is unchecked against measurements", "r²SCAN": -1.64, "HSE06": -1.66, "PBEsol": -1.7}], "agreement": {"margin": 0.1, "all methods": {"on_each_member's_sign": {"agree": 4, "disagree": 0}, "on_each_pair's_order": {"agree": 4, "disagree": 0, "too_close_to_tell": 2}}, "HSE06 against r²SCAN": {"on_each_member's_sign": {"agree": 4, "disagree": 0}, "on_each_pair's_order": {"agree": 4, "disagree": 0, "too_close_to_tell": 2}, "mean_difference": -0.0225, "mean_absolute_difference_as_percent_of_the_mean_size": 1.6, "mean_absolute_difference_in_changes_between_members_as_percent_of_their_mean_size": 2.9}, "PBEsol against r²SCAN": {"on_each_member's_sign": {"agree": 4, "disagree": 0}, "on_each_pair's_order": {"agree": 4, "disagree": 0, "too_close_to_tell": 2}, "mean_difference": -0.0625, "mean_absolute_difference_as_percent_of_the_mean_size": 4.3, "mean_absolute_difference_in_changes_between_members_as_percent_of_their_mean_size": 6.7}}}, {"quantity": "C 1s binding energy from the clean face's vacuum level, in eV", "methods_and_checks": ["Plane-wave PAW DFT in VASP 6.6.1, as the difference of total energies with and without a core hole, corrected on a surface for the hole's periodic images. Each functional takes the same structure, which r²SCAN+rVV10 in our DFT code relaxed, mostly from a learned potential's proposal. Each element's binding energies are tied to one measured line, so the functionals' agreement on their size shows little, and it's their changes between members that test them. The runs have a frozen core, and on our test molecules r²SCAN's 2p shifts of Al, Si, P and S were on average 6 to 7% larger than all-electron PySCF's, by up to 0.6 eV, and some metals' were off by as large a share or more. A small shift whose initial- and final-state parts nearly cancel can be off by a larger one. A member with unlike atoms of an element gives the sort that its note names. Unless the quantity names an element, that atom can be of another element from one member to the next, as the one that binds comes first. Outside metals each face has its own zero, its vacuum level, so a change of binding energy between faces includes that of their potentials, and spectra wouldn't show it as it stands. Members can differ in their site and coverage, and their own records have the known errors."], "members": [{"member": "α-quartz SiO₂(0001) with 9.7 geminal silanols per nm²", "note": "1s of C in AlMe3, bonded to 3 H and Al; its sort is unchecked against measurements", "r²SCAN": 288.3, "HSE06": 288.32, "PBEsol": 288.35}, {"member": "α-quartz SiO₂(10-10) with 7.6 vicinal silanols per nm²", "note": "1s of C in AlMe3, bonded to 3 H and Al; the mean of 1 at 288.32 and 2 at 288.75 in r²SCAN; its sort is unchecked against measurements", "r²SCAN": 288.6, "HSE06": 288.63, "PBEsol": 288.68}, {"member": "α-cristobalite SiO₂(101) with 4.9 single silanols per nm²", "note": "1s of C in AlMe3, bonded to 3 H and Al; the mean of 1 at 288.40 and 2 at 288.54 in r²SCAN; its sort is unchecked against measurements", "r²SCAN": 288.49, "HSE06": 288.51, "PBEsol": 288.57}, {"member": "amorphous SiO₂ with 4.1 OH per nm²", "note": "1s of C in AlMe3, bonded to 3 H and Al; the mean of 2 at 288.09 and 1 at 288.65 in r²SCAN; its sort is unchecked against measurements", "r²SCAN": 288.28, "HSE06": 288.31, "PBEsol": 288.35}], "agreement": {"margin": 0.1, "all methods": {"on_each_member's_sign": {"agree": 4, "disagree": 0}, "on_each_pair's_order": {"agree": 5, "disagree": 0, "too_close_to_tell": 1}}, "HSE06 against r²SCAN": {"on_each_member's_sign": {"agree": 4, "disagree": 0}, "on_each_pair's_order": {"agree": 5, "disagree": 0, "too_close_to_tell": 1}, "mean_difference": 0.025, "mean_absolute_difference_as_percent_of_the_mean_size": 0.0, "mean_absolute_difference_in_changes_between_members_as_percent_of_their_mean_size": 3.5}, "PBEsol against r²SCAN": {"on_each_member's_sign": {"agree": 4, "disagree": 0}, "on_each_pair's_order": {"agree": 5, "disagree": 0, "too_close_to_tell": 1}, "mean_difference": 0.07, "mean_absolute_difference_as_percent_of_the_mean_size": 0.0, "mean_absolute_difference_in_changes_between_members_as_percent_of_their_mean_size": 8.7}}}, {"quantity": "shift from free AlMe3's C bonded to 3 H and Al, in eV", "methods_and_checks": ["Plane-wave PAW DFT in VASP 6.6.1, as the difference of total energies with and without a core hole, corrected on a surface for the hole's periodic images. Each functional takes the same structure, which r²SCAN+rVV10 in our DFT code relaxed, mostly from a learned potential's proposal. Each element's binding energies are tied to one measured line, so the functionals' agreement on their size shows little, and it's their changes between members that test them. The runs have a frozen core, and on our test molecules r²SCAN's 2p shifts of Al, Si, P and S were on average 6 to 7% larger than all-electron PySCF's, by up to 0.6 eV, and some metals' were off by as large a share or more. A small shift whose initial- and final-state parts nearly cancel can be off by a larger one. A member with unlike atoms of an element gives the sort that its note names. Unless the quantity names an element, that atom can be of another element from one member to the next, as the one that binds comes first. Outside metals each face has its own zero, its vacuum level, so a change of binding energy between faces includes that of their potentials, and spectra wouldn't show it as it stands. Members can differ in their site and coverage, and their own records have the known errors."], "members": [{"member": "α-quartz SiO₂(0001) with 9.7 geminal silanols per nm²", "note": "1s of C in AlMe3, bonded to 3 H and Al; counted from free AlMe3's C bonded to 3 H and Al; its sort is unchecked against measurements", "r²SCAN": -1.16, "HSE06": -1.16, "PBEsol": -1.19}, {"member": "α-quartz SiO₂(10-10) with 7.6 vicinal silanols per nm²", "note": "1s of C in AlMe3, bonded to 3 H and Al; the mean of 1 at -1.14 and 2 at -0.70 in r²SCAN; counted from free AlMe3's C bonded to 3 H and Al; its sort is unchecked against measurements", "r²SCAN": -0.85, "HSE06": -0.85, "PBEsol": -0.87}, {"member": "α-cristobalite SiO₂(101) with 4.9 single silanols per nm²", "note": "1s of C in AlMe3, bonded to 3 H and Al; the mean of 1 at -1.05 and 2 at -0.91 in r²SCAN; counted from free AlMe3's C bonded to 3 H and Al; its sort is unchecked against measurements", "r²SCAN": -0.96, "HSE06": -0.97, "PBEsol": -0.98}, {"member": "amorphous SiO₂ with 4.1 OH per nm²", "note": "1s of C in AlMe3, bonded to 3 H and Al; the mean of 2 at -1.37 and 1 at -0.80 in r²SCAN; counted from free AlMe3's C bonded to 3 H and Al; its sort is unchecked against measurements", "r²SCAN": -1.18, "HSE06": -1.17, "PBEsol": -1.19}], "agreement": {"margin": 0.1, "all methods": {"on_each_member's_sign": {"agree": 4, "disagree": 0}, "on_each_pair's_order": {"agree": 5, "disagree": 0, "too_close_to_tell": 1}}, "HSE06 against r²SCAN": {"on_each_member's_sign": {"agree": 4, "disagree": 0}, "on_each_pair's_order": {"agree": 5, "disagree": 0, "too_close_to_tell": 1}, "mean_difference": 0.0, "mean_absolute_difference_as_percent_of_the_mean_size": 0.5, "mean_absolute_difference_in_changes_between_members_as_percent_of_their_mean_size": 5.0}, "PBEsol against r²SCAN": {"on_each_member's_sign": {"agree": 4, "disagree": 0}, "on_each_pair's_order": {"agree": 5, "disagree": 0, "too_close_to_tell": 1}, "mean_difference": -0.02, "mean_absolute_difference_as_percent_of_the_mean_size": 1.9, "mean_absolute_difference_in_changes_between_members_as_percent_of_their_mean_size": 5.0}}}, {"quantity": "shift from the substrate's own line, of a surface atom that the species has changed, in eV", "methods_and_checks": ["Plane-wave PAW DFT in VASP 6.6.1, as the difference of total energies with and without a core hole, corrected on a surface for the hole's periodic images. Each functional takes the same structure, which r²SCAN+rVV10 in our DFT code relaxed, mostly from a learned potential's proposal. Each element's binding energies are tied to one measured line, so the functionals' agreement on their size shows little, and it's their changes between members that test them. The runs have a frozen core, and on our test molecules r²SCAN's 2p shifts of Al, Si, P and S were on average 6 to 7% larger than all-electron PySCF's, by up to 0.6 eV, and some metals' were off by as large a share or more. A small shift whose initial- and final-state parts nearly cancel can be off by a larger one. A member with unlike atoms of an element gives the sort that its note names. Unless the quantity names an element, that atom can be of another element from one member to the next, as the one that binds comes first. Outside metals each face has its own zero, its vacuum level, so a change of binding energy between faces includes that of their potentials, and spectra wouldn't show it as it stands. Members can differ in their site and coverage, and their own records have the known errors."], "members": [{"member": "α-quartz SiO₂(0001) with 9.7 geminal silanols per nm²", "note": "1s of surface O bonded to H and Si, and to Al of the species; its sort is unchecked against measurements", "r²SCAN": 0.8, "HSE06": 0.79, "PBEsol": 0.72}, {"member": "α-quartz SiO₂(10-10) with 7.6 vicinal silanols per nm²", "note": "1s of surface O bonded to H and Si, and to Al of the species; its sort is unchecked against measurements", "r²SCAN": 0.78, "HSE06": 0.78, "PBEsol": 0.72}, {"member": "α-cristobalite SiO₂(101) with 4.9 single silanols per nm²", "note": "1s of surface O bonded to H and Si, and to Al of the species; its sort is unchecked against measurements", "r²SCAN": 1.52, "HSE06": 1.51, "PBEsol": 1.45}, {"member": "amorphous SiO₂ with 4.1 OH per nm²", "note": "1s of surface O bonded to H and Si, and to Al of the species; its sort is unchecked against measurements", "r²SCAN": 0.54, "HSE06": 0.55, "PBEsol": 0.51}], "agreement": {"margin": 0.1, "all methods": {"on_each_member's_sign": {"agree": 4, "disagree": 0}, "on_each_pair's_order": {"agree": 5, "disagree": 0, "too_close_to_tell": 1}}, "HSE06 against r²SCAN": {"on_each_member's_sign": {"agree": 4, "disagree": 0}, "on_each_pair's_order": {"agree": 5, "disagree": 0, "too_close_to_tell": 1}, "mean_difference": -0.0025, "mean_absolute_difference_as_percent_of_the_mean_size": 0.8, "mean_absolute_difference_in_changes_between_members_as_percent_of_their_mean_size": 2.4}, "PBEsol against r²SCAN": {"on_each_member's_sign": {"agree": 4, "disagree": 0}, "on_each_pair's_order": {"agree": 5, "disagree": 0, "too_close_to_tell": 1}, "mean_difference": -0.06, "mean_absolute_difference_as_percent_of_the_mean_size": 6.6, "mean_absolute_difference_in_changes_between_members_as_percent_of_their_mean_size": 5.4}}}]}